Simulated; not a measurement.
{"formula": "Pd2P2O7", "space_group": "C2/m", "property": "electric field gradients and quadrupole couplings", "method": {"name": "r²SCAN", "program": "dft", "known_error": "In our tests on 74 crystals, 83 quadrupole couplings of various elements lay typically 10% from the measured ones, and within 25% four times in five, though small ones can be far off."}, "notes": ["The gradients are for atoms at rest. Vzz is the tensor's principal value of largest size. A coupling is the size of eQVzz/h, for the isotope's tabulated quadrupole moment Q (Stone, IAEA, INDC(NDS)-0833, 2021). A site's number counts its element's sites in the structure's order."], "caution": "The crystal's structure or ground state is in some doubt; see the notes after the results.", "values": {"sites": {"Pd": {"Vzz_1e21_V_per_m2": null}, "P": {"Vzz_1e21_V_per_m2": 6.03, "asymmetry": 0.6}, "O1": {"Vzz_1e21_V_per_m2": 16.0, "asymmetry": 0.01, "Vzz_axis": "towards a neighbouring P", "isotope": "17O", "quadrupole_coupling_size_MHz": 9.93, "highest_NQR_line_MHz": 2.98}, "O2": {"Vzz_1e21_V_per_m2": -11.2, "asymmetry": 0.77, "Vzz_axis": "at 88° to its shortest bond (to P)", "isotope": "17O", "quadrupole_coupling_size_MHz": 6.95, "highest_NQR_line_MHz": 1.91}, "O3": {"Vzz_1e21_V_per_m2": 11.5, "asymmetry": 0.58, "Vzz_axis": "at 21° to its shortest bond (to P)", "isotope": "17O", "quadrupole_coupling_size_MHz": 7.09, "highest_NQR_line_MHz": 2.01}}}, "structure": {"cell": {"a": 7.978, "b": 8.468, "c": 4.498, "beta": 113.31}, "sites": [["Pd", "4g", 0, 0.3137, 0], ["P", "4i", 0.1746, 0, 0.4175], ["O", "2c", 0, 0, 0.5], ["O", "4i", 0.342, 0, 0.7476], ["O", "8j", 0.1802, 0.1491, 0.2387]], "relaxed_in": "r²SCAN", "starting_structure": "a calculated one from the Alexandria database"}, "ground_state": {"method": "r²SCAN", "program": "dft", "energy_above_hull_meV_per_atom": 46, "magnetic_order": "none"}, "notes_on_the_results": {"notes": ["In 10²¹ V/m², Vzz comes out as −29.7 (asymmetry 0.09) at Pd. That isn't given as a value, since it's what is left of large parts that cancel, on which our codes have disagreed.", "By Löwdin's projections, O1's p orbital along the axis of Vzz holds 1.49 electrons, and the two across it 1.84 each on average; O2's p orbital along the axis of Vzz holds 1.85 electrons, and the two across it 1.60 each on average; O3's p orbital along the axis of Vzz holds 1.51 electrons, and the two across it 1.77 each on average. These counts move charge from anions to cations, so they compare only between sites with like neighbours, and to about 0.03 electron. In our tests such counts followed large changes of a gradient, but not always those of about 10%.", "The remaining notes are on the crystal's structure and ground state.", "The crystal lies 46 meV per atom above another structure of this formula, one from the Materials Project in space group C2/c.", "In our tests on compounds of Rh, Ir, Pd, Pt or Au with oxygen or a halogen, so narrow a gap in r²SCAN was typically 45 to 65% narrower than HSE06's, which may itself be too wide."]}, "run_times": {"this_property": ["r²SCAN single point with electric field gradients (11 atoms, 288 k-points): 14 s on 4 vCPUs (AMD EPYC).", "r²SCAN single point (11 atoms, 288 k-points): 22 s on 4 vCPUs (AMD EPYC).", "Together these used 2.4 vCPU-minutes."]}}